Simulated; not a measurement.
{"material": "amorphous Si₅₀H₃₈C₁₂ at 1.749 g/cm³", "family": "covalent amorphous films", "design": {"base": "Si", "second": "H", "second_percent": 38, "third": "C", "third_percent": 12, "fourth": null, "fourth_percent": 0, "packing": 81}, "nominal_atomic_percent": {"C": 12.0, "H": 38.0, "Si": 50.0}, "method": "One cell of this glass, which learned potentials quenched from the melt and DFT then relaxed. One cell's values scatter about the glass's. Springs hindered gas molecules from forming while it was hot, and where there is Si they also hinder any O from bonding to C or H. The density is an input. So fast a quench leaves far more dangling bonds than a real film has, and the composition may really crystallise or unmix. VASP then calculated the cells in r²SCAN+rVV10 at one k-point, without spin. A cell counts as relaxed if no force is over 0.15 eV/Å. A learned potential proposes how the ions follow a strain or a field, and directions in which it slides are pinned. That can leave one cell's modulus a fifth too high. The moduli are Voigt's averages, an upper bound. Neighbours are counted within 0.4 Å of the sum of their covalent radii but not across four-membered rings, and their means are over the atoms other than hydrogen. The mean bond length averages each kind of bond's median, and leaves out bonds to hydrogen. The formation energy is from the elements' crystals and molecules, whose runs had their own cutoff and k-meshes, with no correction. The electrons' responses are plain r²SCAN's. The spectrum is of independent electrons on a finer mesh, with the empty bands raised by HSE06's shift. The index is at 633 nm, from ε∞ in a finite field, with that spectrum's dispersion. A defect's absorption can pull a cell's index below √ε∞.", "check_against_measurements": {"summary": "Against measurements on deposited films, at their measured densities, this method's mean error, and its root-mean-square error in a change, were: Young's modulus 15% high and 31% (9 cases, and 4 with no value); index 31% high and 76% (10 cases, and 7 with no value); dielectric constant κ 4% low and 23% (13 cases, and 1 with no value). Over amorphous materials of all sorts, they were 1% high and 2% for 50 bond lengths, and 1% high and 13% for 53 coordination numbers. The index did no better than predicting no change. No formation energy or thermal conductivity was compared.", "properties": {"Young's modulus": {"bar": "missed, with an error in a change of 31%, against a bar of 22% and 143% for predicting no change", "least_change_taken_as_resolved": "37%"}, "dielectric constant κ": {"bar": "missed, with an error in a change of 23%, against a bar of 15% and 40% for predicting no change", "least_change_taken_as_resolved": "27%"}, "mean bond length": {"bar": "missed, with an error in a change of 2.7% among films, against a bar of 2% and 22% for predicting no change", "least_change_taken_as_resolved": "4%"}, "mean coordination number": {"bar": "missed, with an error in a change of 13% (15% among films), against a bar of 10% and 69% for predicting no change", "least_change_taken_as_resolved": "17%"}}, "failed": {"refractive index": "an error in a change of 76%, against a bar of 3.5% and 18% for predicting no change"}}, "caution": "Some of these results are doubtful; see the notes after them.", "atoms_in_the_cell": {"C": 17, "H": 52, "Si": 69}, "density_g_per_cm3": 1.749, "youngs_modulus_gpa": 49.563, "mean_coordination": 3.93, "mean_bond_length_angstrom": 2.3, "formation_energy_ev_per_atom": 0.122, "pressure_gpa": -1.746, "bulk_modulus_gpa": 28.69, "shear_modulus_gpa": 20.445, "hse06_gap_between_levels_at_gamma_ev": 0.391, "failures": ["It gave no response to a field. Its gap in r²SCAN is under 0.25 eV, which is too narrow for a finite field."], "structure_from_the_learned_potential": {"cubic_cell_side_angstrom": 12.772, "positions_angstrom": {"C": [[3.978, 1.077, 1.779], [5.481, 6.1, 6.721], [6.511, 8.87, 2.764], [1.873, 9.188, 9.069], [2.243, 3.106, 10.461], [6.953, 9.134, 8.955], [5.945, 8.26, 9.658], [8.285, 11.319, 2.102], [5.193, 11.77, 8.777], [6.002, 3.735, 9.498], [6.925, 11.945, 2.483], [3.658, 8.358, 4.41], [1.573, 6.331, 12.043], [1.631, 7.848, 12.322], [6.054, 0.736, 5.02], [4.14, 6.257, 7.404], [2.489, 9.713, 7.779]], "H": [[6.146, 1.659, 5.596], [5.933, 10.245, 6.638], [4.873, 8.922, 12.141], [6.034, 7.228, 9.301], [5.459, 6.563, 5.735], [4.414, 8.753, 5.089], [8.746, 10.89, 4.735], [3.149, 1.64, 1.344], [2.091, 8.124, 9.176], [1.945, 0.419, 12.032], [3.352, 5.789, 6.813], [4.915, 8.577, 9.468], [2.898, 3.884, 10.064], [4.065, 7.514, 3.853], [2.468, 2.174, 9.94], [2.295, 10.781, 7.638], [3.573, 9.579, 7.764], [4.99, 0.541, 4.863], [4.209, 0.247, 1.111], [3.35, 9.137, 3.714], [3.074, 11.739, 4.539], [5.742, 5.048, 6.583], [4.375, 11.194, 9.212], [2.937, 11.329, 10.963], [2.795, 8.028, 4.985], [2.099, 9.188, 6.906], [2.418, 6.074, 11.394], [2.683, 8.152, 12.376], [6.291, 6.577, 7.279], [6.554, 11.966, 11.712], [6.262, 12.001, 1.613], [1.601, 6.616, 7.862], [6.684, 3.007, 9.051], [5.961, 4.606, 8.846], [5.011, 3.283, 9.558], [1.22, 8.408, 11.477], [6.409, 11.312, 3.215], [4.115, 5.801, 8.397], [2.471, 2.968, 11.52], [10.767, 5.992, 6.649], [6.401, 7.79, 2.656], [4.775, 12.448, 8.029], [6.559, 9.086, 3.833], [3.075, 2.735, 7.579], [6.468, 12.693, 5.616], [2.344, 9.679, 9.92], [5.616, 9.34, 2.354], [3.918, 3.589, 0.38], [3.333, 10.766, 1.653], [3.643, 0.675, 2.737], [3.876, 7.308, 7.516], [5.633, 12.367, 9.576]], "Si": [[8.055, 9.448, 1.873], [8.024, 8.752, 12.416], [11.665, 10.884, 3.266], [9.522, 5.27, 7.1], [12.478, 11.247, 10.799], [8.717, 8.672, 8.848], [5.729, 5.836, 12.606], [8.524, 11.883, 7.558], [10.197, 1.309, 1.726], [12.751, 9.457, 9.229], [10.115, 3.488, 11.907], [5.967, 8.044, 11.619], [0.663, 2.776, 3.825], [0.682, 5.863, 4.526], [8.64, 3.043, 0.899], [12.419, 1.316, 0.861], [10.039, 4.908, 3.586], [1.587, 11.949, 4.568], [11.62, 4.752, 0.32], [0.142, 6.369, 7.688], [0.427, 3.408, 1.487], [0.596, 12.301, 2.401], [11.896, 0.145, 7.272], [1.921, 2.967, 6.656], [11.927, 10.539, 7.221], [4.669, 4.161, 3.268], [0.909, 8.608, 1.16], [9.373, 1.122, 4.03], [5.49, 2.188, 1.998], [1.738, 5.33, 0.893], [0.47, 6.63, 2.348], [7.667, 0.195, 11.734], [9.872, 0.997, 6.426], [9.206, 9.964, 10.788], [1.907, 10.757, 1.201], [12.443, 7.664, 5.659], [9.703, 9.812, 7.005], [9.071, 6.674, 0.143], [11.816, 4.126, 4.802], [0.434, 3.582, 10.222], [9.56, 6.486, 9.161], [3.991, 4.885, 1.131], [10.056, 8.162, 5.13], [10.787, 3.298, 6.81], [11.789, 1.943, 11.262], [12.762, 5.698, 11.259], [7.541, 5.378, 1.368], [9.168, 12.217, 0.655], [8.411, 3.263, 3.256], [10.801, 6.313, 1.871], [8.823, 5.227, 11.022], [0.155, 10.042, 5.144], [6.747, 2.261, 12.634], [11.831, 7.185, 9.586], [6.647, 4.184, 11.206], [9.993, 8.396, 2.733], [0.821, 1.082, 5.725], [2.452, 4.157, 4.631], [11.533, 9.499, 1.369], [6.91, 5.059, 3.677], [6.942, 0.883, 3.368], [8.678, 6.136, 5.061], [0.067, 3.936, 7.871], [11.332, 0.227, 9.699], [9.048, 12.189, 9.866], [1.789, 11.722, 11.825], [10.783, 10.766, 12.362], [9.415, 11.562, 3.58], [6.478, 10.662, 7.973]]}}, "structure_relaxed_by_dft": {"cubic_cell_side_angstrom": 12.772, "positions_angstrom": {"C": [[3.98, 1.09, 1.899], [5.513, 6.138, 6.721], [6.479, 8.878, 2.736], [1.898, 9.157, 9.115], [2.258, 3.167, 10.46], [6.934, 9.123, 8.904], [5.965, 8.221, 9.629], [8.286, 11.317, 2.065], [5.126, 11.724, 8.76], [6.01, 3.736, 9.485], [6.917, 11.943, 2.444], [3.624, 8.262, 4.4], [1.586, 6.32, 12.019], [1.63, 7.843, 12.305], [6.028, 0.676, 5.051], [4.165, 6.279, 7.405], [2.497, 9.666, 7.806]], "H": [[6.119, 1.6, 5.633], [5.891, 10.227, 6.595], [4.898, 9.009, 12.13], [6.117, 7.177, 9.317], [5.492, 6.616, 5.738], [4.36, 8.722, 5.062], [8.747, 10.893, 4.71], [3.153, 1.666, 1.465], [2.105, 8.088, 9.233], [1.963, 0.426, 12.077], [3.379, 5.796, 6.817], [4.917, 8.465, 9.402], [2.907, 3.953, 10.06], [4.082, 7.432, 3.858], [2.514, 2.227, 9.961], [2.301, 10.736, 7.661], [3.584, 9.531, 7.774], [4.961, 0.489, 4.876], [4.176, 0.238, 1.241], [3.261, 9.004, 3.686], [3.129, 11.665, 4.724], [5.782, 5.086, 6.568], [4.353, 11.128, 9.253], [2.935, 11.347, 10.963], [2.785, 7.891, 4.991], [2.085, 9.133, 6.944], [2.427, 6.063, 11.357], [2.682, 8.165, 12.339], [6.322, 6.613, 7.288], [6.55, 11.964, 11.68], [6.283, 12.052, 1.552], [1.591, 6.629, 7.892], [6.694, 2.987, 9.066], [6.008, 4.6, 8.816], [5.007, 3.3, 9.505], [1.18, 8.399, 11.471], [6.369, 11.271, 3.117], [4.148, 5.826, 8.403], [2.471, 3.053, 11.528], [10.814, 6.062, 6.666], [6.369, 7.796, 2.615], [4.639, 12.364, 8.015], [6.52, 9.091, 3.811], [3.073, 2.76, 7.617], [6.422, 12.626, 5.659], [2.384, 9.655, 9.96], [5.585, 9.354, 2.319], [3.91, 3.614, 0.405], [3.352, 10.755, 1.662], [3.653, 0.708, 2.872], [3.885, 7.329, 7.513], [5.581, 12.365, 9.52]], "Si": [[8.04, 9.441, 1.854], [8.031, 8.752, 12.398], [11.677, 10.91, 3.294], [9.565, 5.327, 7.093], [12.483, 11.259, 10.833], [8.715, 8.704, 8.852], [5.7, 5.873, 12.579], [8.478, 11.872, 7.563], [10.202, 1.302, 1.669], [12.768, 9.446, 9.283], [10.091, 3.464, 11.888], [5.951, 8.079, 11.607], [0.642, 2.724, 3.811], [0.652, 5.839, 4.504], [8.65, 3.023, 0.894], [12.42, 1.334, 0.789], [10.085, 5.012, 3.556], [1.648, 11.88, 4.618], [11.61, 4.69, 0.307], [0.127, 6.399, 7.698], [0.466, 3.39, 1.448], [0.644, 12.31, 2.47], [11.868, 0.149, 7.279], [1.939, 2.978, 6.667], [11.955, 10.546, 7.283], [4.696, 4.2, 3.266], [0.922, 8.611, 1.157], [9.308, 1.145, 3.965], [5.522, 2.187, 2.072], [1.757, 5.345, 0.891], [0.459, 6.633, 2.325], [7.65, 0.212, 11.731], [9.837, 1.008, 6.38], [9.226, 9.978, 10.796], [1.918, 10.753, 1.228], [12.449, 7.67, 5.653], [9.732, 9.848, 7.026], [9.095, 6.681, 0.111], [11.802, 4.099, 4.761], [0.437, 3.608, 10.177], [9.528, 6.507, 9.169], [4.003, 4.928, 1.131], [10.044, 8.208, 5.131], [10.773, 3.323, 6.799], [11.783, 1.971, 11.206], [12.748, 5.689, 11.259], [7.525, 5.461, 1.321], [9.186, 12.208, 0.617], [8.484, 3.4, 3.194], [10.842, 6.341, 1.793], [8.805, 5.225, 11.017], [0.149, 10.041, 5.18], [6.724, 2.285, 12.673], [11.808, 7.183, 9.617], [6.614, 4.199, 11.21], [9.965, 8.414, 2.73], [0.861, 1.05, 5.764], [2.442, 4.123, 4.615], [11.547, 9.502, 1.411], [6.947, 5.161, 3.631], [6.952, 0.82, 3.416], [8.698, 6.18, 5.053], [0.069, 3.965, 7.834], [11.326, 0.227, 9.697], [9.046, 12.195, 9.864], [1.798, 11.731, 11.847], [10.789, 10.741, 12.385], [9.428, 11.552, 3.554], [6.427, 10.646, 7.938]]}}, "notes_on_the_results": {"known_limit": "A later test found that the cells of amorphous Si₅₀H₃₈C₁₂ at 1.749 g/cm³ (a packing of 81) have partly unmixed. On average, Si is 93% of the atoms in a cell's richer half and 20% in the other, where a random mix would give about 57% and 43%. The means over the cells may therefore depend on their size, and needn't be a uniform film's. "}, "run_times": ["melt and quenches on learned NEPs in LAMMPS, and an anneal on PET-MAD-S 1.6, 6 runs (136 to 138 atoms): 4,383 to 6,605 s each on 4 vCPUs (AMD EPYC, Intel Xeon).", "r²SCAN+rVV10 relaxation in VASP, 4 runs (136 to 138 atoms): 490 to 1,018 s each on 16 vCPUs (AMD EPYC).", "r²SCAN response to a field in VASP, with no result: 166 s on 16 vCPUs (AMD EPYC).", "r²SCAN+rVV10 elastic constants in VASP, 4 runs (136 to 138 atoms): 862 to 1,173 s each on 16 vCPUs (AMD EPYC, Intel Xeon).", "HSE06 levels in VASP, 3 runs (136 to 138 atoms): 111 to 164 s each on 16 vCPUs (AMD EPYC).", "r²SCAN optical spectrum in VASP, 3 runs (136 to 138 atoms): 745 to 926 s each on 16 vCPUs (AMD EPYC).", "r²SCAN response to a field in VASP, 2 runs (136 to 138 atoms): 2,534 to 2,634 s each on 16 vCPUs (AMD EPYC).", "r²SCAN+rVV10 force constants in VASP, 2 runs (136 to 138 atoms): 581 to 1,079 s each on 16 vCPUs (AMD EPYC, Intel Xeon)."]}